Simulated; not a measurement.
{"step": "SiH3N(CH3)2* → SiH2N(CH3)2* + H*", "covered_by": "iPr-dad*, 1 in the cell, or 0.6 a nm²", "abbreviations": {"iPr-dad": "1,4-diisopropyl-1,4-diazabutadiene, C8H16N2"}, "face": "CoSi(100)", "about": "Part of a network of reactions for the thermal atomic layer deposition of CoSi on itself. The slab was cut from the crystal at rev-vdW-DF2's lattice (a = 4.419 Å), and is 7.5 Å thick, with its lowest 50% of atoms held and Co and Si outermost. In rev-vdW-DF2 it had the lowest surface energy, by only 1 to 3%, of 29 endings of 6 low-index faces that aren't polar, each in its smallest cell, at chemical potentials midway between those of the film's equilibria with its two neighbouring solids. In rev-vdW-DF2's tests of this slab with Cl, CO and an adatom, a finer k-mesh than the energies' moved an energy of adsorption by up to 0.008 eV (0.5%), a wider cell (where the site was the same) by 0.005 eV (0.3%), and more held layers by 0.01 eV (0.7%), where the percentages are of those energies' mean size. The clean slab has no moment in rev-vdW-DF2, but r²SCAN+rVV10 has a magnetic state that is 20 meV an atom lower, which isn't used.", "method": "Plane-wave PAW DFT in our DFT code. rev-vdW-DF2 made the structures and vibrations, from starts that learned potentials proposed, and r²SCAN+rVV10, optB88-vdW and RPBE are single points on those structures. optB88-vdW is close kin to rev-vdW-DF2, so their agreement shows little. RPBE has no dispersion, so it binds large fragments too weakly, to the slab and to each other. A star marks what is adsorbed. Energies are electronic, with no zero-point energy unless they say so. PET-MAD ran with D3 dispersion. The slab is Co64Si64, with its lowest 64 atoms held, in a cell of 1.56 nm² by 25 Å, with a dipole correction. Its k-mesh is 2×2 shifted for structures and 2×2 shifted for energies, which are extrapolated from a Gaussian smearing of 0.2 eV. Each energy had a search for lower electronic states. rev-vdW-DF2's also tested for a magnet, and the other methods have spin only where it found one. In a bond or a structure the slab's atoms are marked (s) and the layer's (l), and z is from the slab's highest atom under the layer alone. Atoms count as bonded within 1.22 times the sum of their covalent radii plus 0.1 Å, and hollows of different stacking aren't told apart. Wavenumbers are with the slab held still, so by the reduced mass the stretch of a bond to one of its atoms is too low, by up to about half where that atom is much the lighter. The layer is held still too, so the stretch of a heavy atom's bond to one of its light atoms can be several times too low. The layer's copies are spectators, and whatever the equation names is added to them. Every structure has that same count, which stay whole on the slab but are arranged anew, and its energy is taken against the layer alone, as its own search arranged it, which needn't be the lowest way. What is added can squeeze the spectators into the rest of a small cell, which can cost more than on a wide face at this coverage. Only a metal atom that is added, bare or in a complex, may bond to spectators, and not if one of its ligands is their like. Any other bond to one counts as another species, and so as another step. Whether such a layer would form, or last at a process's temperature, isn't tested here. Each reactant and product is at its lowest found, in a cell of its own with the whole layer. But SiH3N(CH3)2* was sought by landing the free molecule, so a lower form may lie behind a barrier. A path may pass through such a form, and the values still count from the given one.", "the_layer_alone_in_rev-vdW-DF2": {"copies_by_their_bonds": {"C to 1 Co; C to 1 Co and 1 Si; N to 1 Co and 1 Si; N to 1 Si": 1}}, "search": "The learned potential PET-MAD began 18 scans and 40 guesses with the bonds half made, tried tops in 96 further arrangements of the spectators, and refined the lowest. DFT tried 3 of its lowest paths, and a lower one may exist. Moves between sites, of the spectators too, are taken to be faster than the step.", "known_errors": ["Against 15 barriers of small molecules on Ru, Rh, Ir and NiAl, derived from measurements (three are those of functionals that match molecular beams, one of them RPBE), the mean absolute error was 0.41 eV (46% of the mean size) in rev-vdW-DF2, 0.50 (55%) in r²SCAN+rVV10, 0.35 (39%) in optB88-vdW and 0.16 (18%) in RPBE. On average rev-vdW-DF2 put the 7 from the gas 0.56 eV (77%) too low, the 5 splittings on the surface 0.29 eV (31%) too low and the 3 recombinations 0.28 eV (22%) too high. In rev-vdW-DF2, 29 differences between them of over 0.2 eV (0.87 on average) were 58% off, and 86% had the right sign. So rev-vdW-DF2 missed our pass mark (0.2 eV and 25%, with differences under 50% off and 85% right in sign). RPBE met it. Trends between faces are barely tested. No measured case had a halogen, a precursor or a large ligand, or was on Mo or a silicide.", "That check is of clean faces. Among spectators only two values were checked, water's binding among O on Ru and CO's barrier to burning among O on Rh (with 0.44 of a layer, against the measured 0.5), and the mean absolute error was 0.18 eV (20% of the mean size) in rev-vdW-DF2, 0.33 (37%) in r²SCAN+rVV10, 0.18 (21%) in optB88-vdW and 0.27 (30%) in RPBE. These are too few for a pass.", "A lower arrangement may exist. A fragment that is no step's reactant has seldom had such a start.", "Of 161 random states and tops on covered faces, a search twice as long from another seed found one lower by over 0.1 eV for 29 (18%), by 1.12 eV at most, and only a higher one for 25. It found one for 1 of the 2 that had none.", "In 14 random cases with no spin in the narrower cells, VASP's r²SCAN+rVV10 gave the saddles' heights over their two ends within 0.008 eV of this program's on average (1.0% of their mean size), and 0.04 eV at worst."], "outcome": "The top is a saddle that was converged on DFT's forces, with a negative curvature along its mode. DFT relaxations from its two sides gave the structures before and after it. Those could stop at 0.05 eV/Å, so either may be a shelf and no true minimum.", "top_above_the_reactants_eV": {"covered": {"rev-vdW-DF2": 0.08, "r²SCAN+rVV10": 0.25, "optB88-vdW": -0.06, "RPBE": -0.2, "range": "0.45 eV, 305% of their mean size (0.31 eV without RPBE)"}, "clean": {"rev-vdW-DF2": 0.07, "r²SCAN+rVV10": 0.09, "optB88-vdW": 0.09, "RPBE": 0.08}}, "top_above_the_free_molecule_eV": {"covered": {"rev-vdW-DF2": -1.93, "r²SCAN+rVV10": -2.05, "optB88-vdW": -2.01, "RPBE": -0.65, "range": "1.40 eV, 84% of their mean size (0.12 eV without RPBE)", "signs": "agree"}, "clean": {"rev-vdW-DF2": -1.98, "r²SCAN+rVV10": -2.25, "optB88-vdW": -1.88, "RPBE": -0.73}}, "rise_of_the_top_from_the_clean_face_eV": {"rev-vdW-DF2": 0.05, "r²SCAN+rVV10": 0.2, "optB88-vdW": -0.13, "RPBE": 0.07, "range": "0.33 eV, 293% of their mean size (0.33 eV without RPBE)", "signs": "differ"}, "entrance": "PET-MAD pressed the molecule through the layer onto the slab and lifted it off in several ways, and DFT relaxed only the highest point of the lowest one or two, with the height of its centre held and springs that keep its bonds from stretching far, which can raise it. A point whose layer then moved by over 0.8 Å is passed over, so the easiest way in may be lower. It lay 4.3 Å from the slab, and at -0.23 eV against the free molecule in rev-vdW-DF2. So no clear barrier over the gas was seen, but the potential may hide one further in. The layer moved by up to 0.3 Å in that relaxation, so a point further in may lie higher.", "rates": {"about": "By transition-state theory, at kT/h over the highest in free energy of the top and the two sides, with no tunnelling, diffusion or count of equivalent paths. Where two fragments meet, a constant is per site, and is to be multiplied by both coverages. The adsorbate's atoms vibrate harmonically on a rigid slab, with imaginary modes and those under 50 cm⁻¹ raised to that, which understates the entropy of what is loosely bound. They leave out the layer's own vibrations and the entropy of its arrangements. The products apart have no energy here, so no rise to them is counted.", "°C": [200, 300, 400], "forward": {"rev-vdW-DF2_zero_point_change_to_the_top_eV": -0.05, "rev-vdW-DF2_prefactor_over_the_top_at_300_°C_per_s": "1.4e+13", "log10_rate_constant_per_s": {"rev-vdW-DF2": [12.8, 12.9, 13.0], "r²SCAN+rVV10": [11.0, 11.4, 11.7], "optB88-vdW": [13.0, 13.1, 13.1], "RPBE": [13.0, 13.1, 13.1], "range": [2.0, 1.7, 1.4], "range_without_RPBE": [2.0, 1.7, 1.4]}}, "from_the_gas": {"about": "Of an ideal gas that is trapped at every collision, and then either leaves or takes this step, on 15 sites a nm². It assumes a free way to where the path begins, which may be a ready hole in the layer, so the real chance may be orders of magnitude lower.", "collisions_per_site_and_s_at_10_Pa": [9300.0, 8500.0, 7800.0], "log10_chance_per_collision_if_the_way_in_is_free": {"rev-vdW-DF2": [0.0, 0.0, 0.0], "r²SCAN+rVV10": [0.0, 0.0, 0.0], "optB88-vdW": [0.0, 0.0, 0.0], "RPBE": [-1.4, -2.1, -2.5], "range": [1.4, 2.1, 2.5], "range_without_RPBE": [0.0, 0.0, 0.0]}}}, "in_rev-vdW-DF2": {"apart": {"SiH3N(CH3)2*": "N to 1 Si; Si to 1 Co and 1 Si; H to 1 Co", "H*": "H to 1 Co"}, "along_the_path": {"before": {"eV_against_the_top_on_the_structures_mesh": -0.06, "parting_Si10–H11_Å": 1.81, "bonded": "N to 1 Si; Si to 1 Co and 1 Si; H to 1 Co"}, "top": {"eV_against_the_top_on_the_structures_mesh": 0.0, "parting_Si10–H11_Å": 2.26, "bonded": "N to 1 Si; Si to 1 Co and 1 Si; H to 1 Co"}, "after": {"eV_against_the_top_on_the_structures_mesh": -0.02, "parting_Si10–H11_Å": 2.56, "bonded": "N to 1 Si; Si to 1 Co and 1 Si; H to 2 Co"}}, "at_the_top": {"bonds_to_the_slab_Å": {"N5–Si(s)": [1.98], "Si10–Co(s)": [2.19], "Si10–Si(s)": [2.77], "H11–Co(s)": [1.53]}, "own_bonds_Å": {"C1–N5": 1.48, "N5–C6": 1.48, "N5–Si10": 1.9, "Si10–H12": 1.5, "Si10–H13": 1.51}, "bader_charge_e": -0.24, "bader_charges_e": {"C1": 0.27, "N5": -1.48, "C6": 0.29, "Si10": 2.04}, "work_function_eV": {"the_layer_alone": 3.91, "with_it": 3.83}, "wavenumbers_cm-1": "397i 62 84 116 191 219 244 273 296 317 348 361 456 490 537 696 802 889 929 1012 1068 1111 1141 1208 1374 1405 1413 1421 1432 1438 1759 2061 2080 2867 2908 2957 2976 3014 3016", "moment_of_the_cell_μB": {"the_layer_alone": 0.19, "with_it": 0}, "to_the_nearest_spectators_Å": ["H2–H(l) 2.56"], "structure_Å": "C1 0.00 0.00 2.61; H2 0.80 0.66 2.23; H3 -0.99 0.41 2.32; H4 0.06 -0.04 3.71; N5 0.15 -1.36 2.04; C6 -0.86 -2.27 2.62; H7 -0.72 -2.33 3.71; H8 -1.87 -1.90 2.38; H9 -0.76 -3.27 2.18; Si10 1.93 -2.03 2.10; H11 3.76 -2.27 0.79; H12 2.62 -0.96 2.90; H13 1.77 -3.19 3.05; Si(s) 0.21 -1.28 0.06; Co(s) 2.46 -2.33 -0.01; H(l) 2.61 2.27 3.04"}}, "notes": ["Some of the clean face's values are from a cell of another width.", "Where a top lies below the reactants or the products, the barrier is only the rise to the higher of those."], "doubts": ["Some of these results are doubtful; see the notes after them."], "notes_on_the_results": {"doubts": ["On PET-MAD 9 of 56 starts of SiH3N(CH3)2* broke up, so it may split where it reaches the slab, as most of those starts put it in a ready hole in the layer. Its state is only the lowest that stayed whole.", "In rev-vdW-DF2 2 of 5 starts of SiH3N(CH3)2* on the clean face didn't stay as they were. The lowest of those became SiH2N(CH3)2* + H*, 0.10 eV below the given state, which may be short-lived.", "On PET-MAD 37 of 112 starts of SiH3N(CH3)2* on the clean face broke up, so it may split as it lands. Its state is only the lowest that stayed whole.", "The layer alone has a moment, but r²SCAN+rVV10 would make the whole slab a magnet. So that method ran without spin, and its energy includes rev-vdW-DF2's change with spin, of -0.00 eV."]}, "run_times": ["a search for a fragment's layers with the learned potential PET-MAD (284 atoms): 8,229 s on 16 vCPUs (AMD EPYC).", "anneals by molecular dynamics, and relaxations with a learned potential, and not DFT (154 atoms): 117 s on one shared H100.", "relaxations with a learned potential, and not DFT (154 atoms): 3 s on one shared H100.", "rev-vdW-DF2 relaxation of a slab in our DFT code, 5 runs (154 atoms): 309 to 691 s each on 16 vCPUs (AMD EPYC).", "rev-vdW-DF2 single point on a slab in our DFT code, with a search for lower electronic states, 4 runs (154 to 167 atoms): 78 to 3,207 s each on 16 vCPUs (AMD EPYC, Intel Xeon).", "a search for a fragment's poses with the learned potential PET-MAD (141 atoms): 1,476 s on 16 vCPUs (AMD EPYC).", "a search for a step's saddles with the learned potential PET-MAD, 2 runs (141 to 167 atoms): 1,372 to 2,409 s each on 16 vCPUs (AMD EPYC, Intel Xeon).", "a search for a fragment's poses among spectators with the learned potential PET-MAD (167 atoms): 1,510 s on 16 vCPUs (AMD EPYC).", "rev-vdW-DF2 search for a saddle and its ends in our DFT code, with the learned potential PET-MAD choosing the steps (167 atoms): 2,354 s on 16 vCPUs (Intel Xeon).", "r²SCAN+rVV10 single point on a slab in our DFT code, with a search for lower electronic states, 2 runs (154 to 167 atoms): 317 to 328 s each on 16 vCPUs (Intel Xeon).", "optB88-vdW single point on a slab in our DFT code, with a search for lower electronic states, 2 runs (154 to 167 atoms): 60 to 1,054 s each on 16 vCPUs (AMD EPYC, Intel Xeon).", "RPBE single point on a slab in our DFT code, with a search for lower electronic states, 2 runs (154 to 167 atoms): 100 to 1,480 s each on 16 vCPUs (Intel Xeon).", "rev-vdW-DF2 force constants of an adsorbate by finite differences in our DFT code, 3 runs (167 atoms): 723 to 2,601 s each on 16 vCPUs (AMD EPYC, Intel Xeon)."]}